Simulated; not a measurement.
{"formula": "ZrAuZn", "space_group": "P-62m", "property": "plasma frequency and Fermi velocity", "method": {"name": "r²SCAN", "program": "The DFT code and BoltzTraP2 26.3.1", "known_error": "In our tests on 28 metals, its plasma frequencies missed the measured ones by 13% in the median and were mostly too high, most of all in the magnets Fe and FeSn, at 1.7 and 2.6 times the measured."}, "notes": ["BoltzTraP2 interpolated the bands from 703 irreducible k-points. The sums over the Fermi surface are at 300 K, without spin–orbit coupling. The plasma frequency is Drude's, unscreened. All electrons are taken to have one mean free path λ, which isn't calculated. Correlations that make electrons heavier are left out."], "caution": "Some of these results are doubtful; see the notes after them.", "values": {"plasma_frequency_eV": 2.75, "rms_fermi_velocity_1e5_m_per_s": 3.99, "resistivity_times_mean_free_path_1e-16_ohm_m2": 26.7, "lowest_plasma_frequency_eV": 0.84, "highest_plasma_frequency_eV": 4.61, "resistivity_times_mean_free_path_along_best_axis_1e-16_ohm_m2": 9.77, "resistivity_times_mean_free_path_along_worst_axis_1e-16_ohm_m2": 201}, "structure": {"cell": {"a": 7.263, "c": 3.58}, "sites": [["Zr", "3f", 0.3952, 0, 0], ["Au", "1a", 0, 0, 0], ["Au", "2d", "1/3", "2/3", 0.5], ["Zn", "3g", 0.7311, 0, 0.5]], "relaxed_in": "r²SCAN", "starting_structure": "a calculated one from the Open Quantum Materials Database"}, "ground_state": {"method": "r²SCAN", "program": "dft", "energy_above_hull_meV_per_atom": 9, "magnetic_order": "none"}, "notes_on_the_results": {"notes": ["The plasma frequency is 0.84 eV in the ab plane and 4.61 along c, with a root mean square of 2.75. On their own k-mesh, these sums have 0.33 states per eV and atom at the Fermi level.", "The resistivity times λ is 201 × 10⁻¹⁶ Ω m² in the ab plane and 9.77 along c, with a harmonic mean of 26.7.", "Its free electrons move almost only along one direction. Such a metal often opens a gap by a Peierls distortion, which needs a larger cell or less symmetry than the relaxation allows.", "The remaining notes are on the crystal's structure and ground state.", "The crystal lies 9 meV per atom above another structure of this formula, one from Alexandria in space group P6_3/mmc."]}, "run_times": {"this_property": ["r²SCAN single point with band energies, 2 runs (9 atoms, 396 k-points): 36 s (bands at 56 k-points) and 51 s (bands at 120 k-points) on 4 vCPUs (Intel Xeon).", "r²SCAN single point with band energies, 5 runs (9 atoms, 396 k-points): from 22 s (bands at 294 k-points) to 69 s (bands at 320 k-points) on 16 vCPUs (Intel Xeon), summing to 3.2 min.", "BoltzTraP2, band interpolation and Boltzmann transport, 4 runs (9 atoms, 5 bands): from 3 s (56 irreducible k-points) to 6 s (703 irreducible k-points) on 4 vCPUs (AMD EPYC), summing to 15 s.", "Together these used 58 vCPU-minutes."]}}